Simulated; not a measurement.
{"material": "amorphous SiO₂/largely crystalline HfO₂ with an oxide layer of 50% Sc and 50% Tc", "family": "dipole layers between amorphous silica and largely crystalline hafnia", "design": {"dopant": "Sc", "codopant": "Tc", "share": 50}, "added_cations_1e14_per_cm2": {"Sc": 3.63, "Tc": 3.63}, "method": "Learned potentials made this structure. NEP89 quenched the two films, and PET-MAD relaxed them, and then, with every mass set to 25 u, melted the middle of the stack at 5000 K, held it at 3200 K for 4.5 ps, cooled it to 1400 K in 9 ps and then to 100 K, and relaxed it. r²SCAN at 500 eV (PAW, Γ point, dipole correction) then relaxed it for up to 12 steps, towards 0.12 eV/Å. Atoms tagged 0 stayed where the potentials put them, and those tagged 2 moved as one body. The undoped stacks' and crystalline oxides' values were calculated beforehand in the DFT code, with the same PAW files. A threshold shift is the vacuum step of a blank, which is the same stack with a layer of HfO₂, less this stack's. In trials with Tc alone, no chain of bonds joined the silica to the hafnia in 8 of 11 cells. The shift of such a cell is that of two separate faces with the oxide between them, and not of a bonded gate stack.", "check_against_measurements": "This method missed its check: for six elements, differences between mean shifts were 0.32 V off, where 0.25 was allowed and predicting no change gives 0.44. That supports a large change's direction, and not its size. The other quantities are unchecked. Measured with Sc alone, in other stacks: −0.05 V for a whole film of its oxide, with fixed charge taken out (Adachi et al., ECS Transactions 11(4), 157, 2007). No measured shift was compared for Tc.", "limits": "There is no silicon channel, gate metal or fixed charge, and the layer was put at the interface by hand. The potentials have no explicit long-range electrostatics. PET-MAD's energies favour large dipoles more than r²SCAN's do, so it probably exaggerates differences between layers. The slab's free faces can set its gap. The melt's height is fixed by an assumed volume for each oxide, which the added thickness mostly repeats.", "note": "This is one small glass. Its step scatters from glass to glass by 0.6 to 1.2 V, depending on the layer, so only the mean of many is a prediction. A state's shares are as the DFT code divides it among the atoms, and another division would give other shares.", "zero_of_the_shifts": "The blank only adds HfO₂ to HfO₂, which should shift nothing, yet its vacuum step lies 0.26 ± 0.05 V from that of the stack with no layer, for an unknown cause. So the zero of these shifts is unsure by about that much, and those from the blank were mostly more negative than the measured ones. This layer's mean shift is negative from the blank and positive from the stack with no layer, so the calculation doesn't show which way it moves a threshold.", "threshold_shift_of_all_cells_V": {"mean": -0.241, "standard_error": 0.084, "cells": 105, "mean_from_the_stack_with_no_layer": 0.039}, "r2SCAN": {"vacuum_step_hafnia_less_silica_eV": -0.152, "slab_gap_eV": 1.059, "highest_filled_state_shares": {"O": 0.96, "Si": 0.0, "Hf": 0.04, "Sc": 0.0, "Tc": 0.0}, "lowest_empty_state_shares": {"O": 0.48, "Si": 0.0, "Hf": 0.03, "Sc": 0.01, "Tc": 0.48}, "threshold_shift_V": -1.437, "largest_force_left_eV_per_angstrom": 0.091, "dopants": {"Sc": {"effective_coordination_number": 5.21, "oxygen_bond_angstrom": 2.081, "share_of_its_oxygens_on_Si": 0.33, "share_of_its_oxygens_on_Hf": 0.62}, "Tc": {"effective_coordination_number": 3.92, "oxygen_bond_angstrom": 1.724, "share_of_its_oxygens_on_Si": 0.12, "share_of_its_oxygens_on_Hf": 0.35}}, "Si_O_Si_bridges": 43, "oxygens_on_one_Si": 9, "O_O_bonds": 0}, "structure_from_the_learned_potentials": {"cell_angstrom": [10.5, 10.5, 31.0], "elements": "O Si O O Si O O O O O O O Si Si O O Si Si O O Si O O O O O O Si Si O Si Si O Si Si Si O Si O O O Si Si O O O O O Si Si O O Si Si O O O O O O Si O O O O Si O O O O Si O O O O Hf O O Hf O O O O O O O Hf O O O O O O Hf O O O O Hf O O O Hf Hf O O Hf Hf O O O O O O O O Hf O Hf O Hf Hf O Hf O Hf O Hf O Hf Hf O Hf O O Hf O Hf Hf O O Hf O Hf Sc O O Sc O O O O O Sc O O Sc O Tc O O O Tc Tc O O O O O O O Tc", "tags": "1110101000100111000001001001111110110001010111110001001000010100101100101222221122111122212121221122121111222111111212221222212121112121222112111111111111111111111111111111", "positions_angstrom": [[1.222, 3.416, 12.232], [0.72, 8.732, 11.035], [9.797, 2.052, 11.455], [10.174, 3.996, 5.483], [5.731, 1.819, 11.908], [6.128, 1.006, 5.961], [5.522, 1.772, 10.294], [4.032, 7.667, 8.584], [0.287, 7.834, 7.799], [8.171, 8.088, 8.148], [5.146, 0.432, 12.495], [9.475, 1.37, 5.874], [5.433, 10.312, 6.855], [3.072, 3.577, 9.582], [9.887, 8.499, 10.109], [8.783, 10.203, 12.242], [9.619, 8.668, 8.549], [2.504, 10.096, 7.117], [2.319, 4.42, 5.861], [2.261, 8.677, 6.315], [0.765, 8.012, 6.254], [6.95, 6.943, 10.265], [1.303, 0.606, 6.744], [10.314, 9.224, 5.644], [7.674, 6.46, 12.855], [5.412, 8.695, 6.538], [7.575, 3.194, 5.785], [8.491, 5.291, 13.635], [4.75, 9.394, 12.197], [3.616, 4.566, 10.696], [6.528, 6.918, 11.833], [8.478, 1.087, 11.494], [10.317, 4.213, 10.059], [4.936, 7.294, 7.28], [4.356, 4.605, 12.133], [10.291, 3.649, 11.582], [6.409, 2.52, 8.087], [6.594, 1.3, 9.148], [6.242, 6.45, 7.727], [9.248, 9.009, 14.668], [8.523, 5.543, 8.707], [9.924, 9.632, 13.344], [10.264, 0.127, 6.528], [7.961, 0.946, 9.936], [9.268, 4.509, 12.452], [2.342, 9.551, 16.113], [5.32, 5.86, 12.049], [5.994, 8.377, 12.321], [9.132, 2.937, 6.191], [0.816, 5.0, 6.115], [6.099, 10.469, 8.338], [2.36, 2.266, 9.9], [6.217, 2.586, 6.462], [9.75, 4.507, 8.581], [1.155, 3.559, 14.976], [9.269, 3.171, 7.796], [0.504, 5.069, 7.713], [4.152, 6.164, 6.404], [0.719, 6.55, 5.551], [4.13, 9.223, 10.735], [3.755, 4.588, 6.634], [3.691, 3.248, 15.608], [2.544, 9.824, 8.709], [3.454, 4.271, 8.198], [0.215, 8.396, 12.544], [7.463, 6.754, 8.72], [5.042, 3.172, 12.45], [7.3, 1.904, 12.255], [3.888, 0.28, 6.714], [4.923, 3.544, 6.136], [3.147, 8.609, 9.599], [9.679, 10.195, 7.991], [10.132, 5.773, 17.187], [2.725, 2.442, 23.497], [10.499, 2.434, 23.692], [4.129, 7.684, 23.987], [2.757, 0.685, 25.448], [8.009, 0.686, 25.448], [0.658, 2.513, 18.197], [2.517, 7.049, 18.344], [10.493, 5.93, 23.696], [8.003, 4.185, 25.463], [7.144, 1.305, 20.338], [2.3, 5.61, 20.523], [1.81, 4.494, 17.942], [9.43, 5.992, 14.782], [9.376, 4.181, 23.987], [2.753, 4.182, 25.458], [0.318, 0.679, 25.507], [7.724, 9.915, 18.364], [2.716, 5.928, 23.5], [4.612, 4.223, 21.877], [7.966, 5.928, 23.502], [8.602, 4.611, 16.389], [7.976, 2.444, 23.502], [10.5, 9.429, 23.688], [1.736, 7.794, 21.562], [10.344, 9.489, 19.773], [1.467, 2.433, 25.079], [8.006, 7.682, 25.453], [9.694, 0.783, 21.778], [5.564, 7.688, 25.517], [8.565, 4.504, 20.058], [1.086, 9.741, 18.226], [10.037, 4.194, 21.889], [10.198, 0.723, 18.0], [4.129, 4.185, 23.987], [6.718, 2.436, 25.084], [5.246, 9.433, 23.695], [1.687, 0.674, 21.399], [9.812, 2.614, 19.793], [1.921, 2.848, 20.058], [1.991, 6.205, 15.741], [2.683, 9.404, 19.592], [4.469, 7.841, 15.83], [0.314, 7.682, 25.512], [6.244, 5.929, 18.239], [5.569, 0.685, 25.51], [9.381, 7.68, 23.984], [5.562, 4.185, 25.516], [3.482, 4.356, 19.339], [4.135, 0.687, 23.983], [2.754, 7.681, 25.454], [6.713, 5.934, 25.087], [5.25, 2.437, 23.694], [3.231, 7.483, 20.356], [5.242, 5.936, 23.701], [5.806, 2.364, 21.356], [2.724, 9.432, 23.499], [3.19, 0.98, 20.09], [5.854, 5.788, 21.587], [0.429, 8.06, 17.178], [1.466, 9.429, 25.079], [4.43, 0.891, 21.758], [7.976, 9.432, 23.5], [0.516, 2.331, 21.55], [0.312, 4.18, 25.513], [9.386, 0.681, 23.982], [6.716, 9.433, 25.081], [2.172, 1.076, 18.196], [7.235, 6.151, 20.053], [1.462, 5.929, 25.083], [4.734, 4.771, 17.78], [0.502, 6.122, 21.515], [0.54, 9.389, 21.625], [4.855, 10.493, 15.568], [3.641, 9.083, 13.4], [1.33, 1.306, 12.061], [4.587, 7.485, 21.846], [4.73, 5.961, 19.878], [4.954, 0.141, 18.975], [1.953, 7.825, 10.393], [6.589, 9.166, 20.794], [8.954, 0.617, 19.757], [9.776, 7.669, 21.946], [1.231, 10.24, 10.964], [9.215, 7.604, 16.0], [7.103, 4.027, 21.379], [1.353, 6.235, 17.27], [9.873, 3.21, 16.886], [4.517, 2.642, 19.781], [2.819, 1.779, 13.558], [2.663, 3.338, 14.3], [3.787, 9.252, 15.237], [7.638, 4.326, 18.22], [0.422, 0.376, 13.546], [7.704, 4.255, 14.617], [5.64, 8.058, 18.483], [10.028, 5.781, 19.855], [7.573, 6.531, 16.776], [3.303, 4.811, 13.364], [6.255, 9.536, 19.198]]}, "structure_after_r2SCAN": {"cell_angstrom": [10.5, 10.5, 31.0], "elements": "O Si O O Si O O O O O O O Si Si O O Si Si O O Si O O O O O O Si Si O Si Si O Si Si Si O Si O O O Si Si O O O O O Si Si O O Si Si O O O O O O Si O O O O Si O O O O Si O O O O Hf O O Hf O O O O O O O Hf O O O O O O Hf O O O O Hf O O O Hf Hf O O Hf Hf O O O O O O O O Hf O Hf O Hf Hf O Hf O Hf O Hf O Hf Hf O Hf O O Hf O Hf Hf O O Hf O Hf Sc O O Sc O O O O O Sc O O Sc O Tc O O O Tc Tc O O O O O O O Tc", "tags": "1110101000100111000001001001111110110001010111110001001000010100101100101222221122111122212121221122121111222111111212221222212121112121222112111111111111111111111111111111", "positions_angstrom": [[1.316, 3.51, 12.153], [0.727, 8.792, 11.01], [9.853, 2.159, 11.416], [10.174, 3.996, 5.483], [5.8, 1.906, 11.9], [6.128, 1.006, 5.961], [5.552, 1.812, 10.295], [4.032, 7.667, 8.584], [0.287, 7.834, 7.799], [8.171, 8.088, 8.148], [5.194, 0.526, 12.478], [9.475, 1.37, 5.874], [5.433, 10.312, 6.855], [3.184, 3.609, 9.617], [9.892, 8.485, 10.108], [8.87, 10.312, 12.175], [9.619, 8.668, 8.549], [2.504, 10.096, 7.117], [2.319, 4.42, 5.861], [2.261, 8.677, 6.315], [0.765, 8.012, 6.254], [6.911, 6.976, 10.224], [1.303, 0.606, 6.744], [10.314, 9.224, 5.644], [7.803, 6.622, 12.72], [5.412, 8.695, 6.538], [7.575, 3.194, 5.785], [8.588, 5.488, 13.564], [4.82, 9.489, 12.159], [3.77, 4.636, 10.673], [6.576, 7.031, 11.8], [8.547, 1.187, 11.441], [10.35, 4.268, 10.041], [4.936, 7.294, 7.28], [4.449, 4.706, 12.146], [10.36, 3.743, 11.571], [6.409, 2.52, 8.087], [6.594, 1.3, 9.148], [6.242, 6.45, 7.727], [9.298, 9.285, 14.619], [8.523, 5.543, 8.707], [10.018, 9.8, 13.286], [10.264, 0.127, 6.528], [7.991, 1.005, 9.902], [9.388, 4.635, 12.453], [2.615, 9.787, 16.058], [5.378, 5.99, 12.124], [6.097, 8.515, 12.243], [9.132, 2.937, 6.191], [0.816, 5.0, 6.115], [6.099, 10.469, 8.338], [2.513, 2.282, 9.974], [6.217, 2.586, 6.462], [9.75, 4.507, 8.581], [1.096, 3.624, 14.806], [9.269, 3.171, 7.796], [0.504, 5.069, 7.713], [4.152, 6.164, 6.404], [0.719, 6.55, 5.551], [4.149, 9.29, 10.721], [3.755, 4.588, 6.634], [3.6, 3.332, 15.588], [2.544, 9.824, 8.709], [3.454, 4.271, 8.198], [0.273, 8.514, 12.54], [7.463, 6.754, 8.72], [5.151, 3.277, 12.439], [7.372, 1.991, 12.219], [3.888, 0.28, 6.714], [4.923, 3.544, 6.136], [3.168, 8.629, 9.602], [9.679, 10.195, 7.991], [10.202, 6.167, 17.053], [2.612, 2.881, 23.285], [10.386, 2.872, 23.48], [4.016, 8.122, 23.775], [2.644, 1.124, 25.236], [7.896, 1.124, 25.236], [0.727, 2.907, 18.072], [2.625, 7.437, 18.084], [10.38, 6.369, 23.484], [7.89, 4.623, 25.251], [7.172, 1.708, 20.199], [2.263, 6.065, 20.304], [1.863, 4.914, 17.782], [9.487, 6.248, 14.688], [9.263, 4.619, 23.776], [2.64, 4.621, 25.246], [0.205, 1.118, 25.295], [7.77, 10.414, 18.156], [2.604, 6.367, 23.288], [4.492, 4.698, 21.565], [7.853, 6.367, 23.29], [8.621, 4.94, 16.298], [7.863, 2.883, 23.29], [10.387, 9.867, 23.476], [1.69, 8.237, 21.345], [10.343, 9.924, 19.582], [1.354, 2.872, 24.868], [7.893, 8.12, 25.241], [9.691, 1.216, 21.596], [5.452, 8.127, 25.305], [8.57, 4.889, 19.948], [1.087, 10.156, 18.058], [9.98, 4.616, 21.696], [10.24, 1.16, 17.816], [4.016, 4.623, 23.775], [6.605, 2.875, 24.872], [5.133, 9.872, 23.483], [1.667, 1.08, 21.152], [9.86, 3.028, 19.638], [1.988, 3.279, 19.914], [2.006, 6.55, 15.556], [2.698, 9.794, 19.365], [4.549, 7.812, 15.808], [0.202, 8.12, 25.3], [6.258, 6.301, 18.098], [5.456, 1.123, 25.298], [9.268, 8.118, 23.772], [5.449, 4.623, 25.304], [3.582, 4.738, 19.367], [4.022, 1.125, 23.771], [2.641, 8.12, 25.243], [6.6, 6.372, 24.875], [5.137, 2.876, 23.482], [3.208, 7.92, 20.172], [5.129, 6.375, 23.489], [5.839, 2.737, 21.2], [2.61, 9.871, 23.287], [3.23, 1.361, 19.896], [5.829, 6.248, 21.41], [0.492, 8.439, 17.056], [1.353, 9.868, 24.868], [4.41, 1.292, 21.588], [7.862, 9.87, 23.288], [0.545, 2.739, 21.402], [0.199, 4.619, 25.302], [9.273, 1.12, 23.77], [6.603, 9.872, 24.87], [2.216, 1.48, 18.014], [7.242, 6.543, 19.9], [1.349, 6.367, 24.872], [4.762, 5.08, 17.742], [0.466, 6.57, 21.336], [0.493, 9.821, 21.466], [5.227, 10.409, 15.508], [3.771, 9.124, 13.397], [1.435, 1.4, 11.919], [4.528, 7.941, 21.669], [4.75, 6.49, 19.688], [4.981, 0.481, 18.813], [1.978, 7.874, 10.417], [6.652, 9.497, 20.557], [8.982, 1.056, 19.566], [9.724, 8.102, 21.737], [1.176, 10.312, 10.858], [9.272, 7.888, 15.935], [7.028, 4.456, 21.23], [1.434, 6.574, 17.12], [9.966, 3.632, 16.771], [4.593, 2.972, 19.614], [2.894, 1.88, 13.459], [2.644, 3.415, 14.224], [4.017, 9.291, 15.222], [7.661, 4.688, 18.105], [0.55, 0.518, 13.45], [7.741, 4.505, 14.537], [5.794, 8.453, 18.181], [9.998, 6.192, 19.682], [7.62, 6.862, 16.633], [3.346, 4.887, 13.329], [6.325, 9.918, 18.976]]}, "run_times": ["melt and quench of 2 cells with the learned potential PET-MAD, 64 runs (172 atoms): 2,296 to 7,483 s each on 4 vCPUs (AMD EPYC, Intel Xeon).", "r²SCAN relaxation, 128 runs (172 atoms): 174 to 1,281 s each on 16 vCPUs (AMD EPYC, Intel Xeon).", "HSE06 single point, 4 runs (172 atoms): 741 to 2,002 s each on 16 vCPUs (AMD EPYC, Intel Xeon)."]}